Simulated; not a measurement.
{"formula": "Zr6GeP2", "space_group": "P-62m", "property": "plasma frequency and Fermi velocity", "method": {"name": "r²SCAN", "program": "The DFT code and BoltzTraP2 26.3.1", "known_error": "In our tests on 28 metals, its plasma frequencies missed the measured ones by 13% in the median and were mostly too high, most of all in the magnets Fe and FeSn, at 1.7 and 2.6 times the measured."}, "notes": ["BoltzTraP2 interpolated the bands from 108 irreducible k-points. The sums over the Fermi surface are at 300 K, without spin–orbit coupling. The plasma frequency is Drude's, unscreened. All electrons are taken to have one mean free path λ, which isn't calculated. Correlations that make electrons heavier are left out."], "values": {"plasma_frequency_eV": 2.01, "rms_fermi_velocity_1e5_m_per_s": 3.39, "resistivity_times_mean_free_path_1e-16_ohm_m2": 43.9, "lowest_plasma_frequency_eV": 1.99, "highest_plasma_frequency_eV": 2.05, "resistivity_times_mean_free_path_along_best_axis_1e-16_ohm_m2": 43.4, "resistivity_times_mean_free_path_along_worst_axis_1e-16_ohm_m2": 45.0}, "structure": {"cell": {"a": 7.217, "c": 3.841}, "sites": [["Zr", "3f", 0.4118, 0, 0], ["Zr", "3g", 0.741, 0, 0.5], ["Ge", "1a", 0, 0, 0], ["P", "2d", "1/3", "2/3", 0.5]], "relaxed_in": "r²SCAN", "starting_structure": "a calculated one from the Open Quantum Materials Database"}, "ground_state": {"method": "r²SCAN", "program": "dft", "energy_above_hull_meV_per_atom": 50, "magnetic_order": "none"}, "notes_on_the_results": {"notes": ["The plasma frequency is 1.99 eV in the ab plane and 2.05 along c, with a root mean square of 2.01. On their own k-mesh, these sums have 0.26 states per eV and atom at the Fermi level.", "The resistivity times λ is 43.4 × 10⁻¹⁶ Ω m² in the ab plane and 45.0 along c, with a harmonic mean of 43.9."]}, "run_times": {"this_property": ["r²SCAN single point with band energies, 2 runs (9 atoms, 360 k-points): 26 s (bands at 56 k-points) and 34 s (bands at 108 k-points) on 4 vCPUs (AMD EPYC).", "r²SCAN single point with band energies (9 atoms, 360 k-points, bands at 320 k-points): 17 s on 16 vCPUs (AMD EPYC).", "BoltzTraP2, band interpolation and Boltzmann transport, 2 runs (9 atoms, 5 bands): 3 s (56 irreducible k-points) and 3 s (108 irreducible k-points) on 4 vCPUs (AMD EPYC).", "Together these used 8.9 vCPU-minutes."]}}